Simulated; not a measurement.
{"formula": "ZnTiO3", "space_group": "R3c", "property": "spontaneous polarisation and its reversal", "method": {"name": "r²SCAN, by the Berry phase along a path from a relaxed non-polar structure, at 0 K", "program": "The DFT code, with our own scripts for that structure, the path, the branch and the barrier", "known_error": "In our tests on 22 ferroelectric phases, the polarisation at 0 K was typically 28% from the one measured at finite temperature and usually too high, by half or more in all five with barriers under 5 meV per atom. At worst it was 6.6 times the measured one in SrBi₂Ta₂O₉ and 3.5 times in Sn₂P₂S₆, or 1.9 and 2.3 times other published values, which we took up only after seeing those misses. No measurement tests the barrier or the field."}, "notes": ["The polarisation is the change from the reference, a non-polar structure halfway to the reversed crystal, on the one branch that the Berry phase follows over 6 points of a path from there to the crystal, which are interpolated and not relaxed. It is the charge that this route carries, and one that moves other atoms, or turns whole molecules, can give another size or the opposite sign.", "The reference was relaxed with its symmetry held, and is given with its own axes, origin and order of sites.", "The shifts of the crystal's sites run from the reference to the crystal, and are measured from the mean of the O atoms.", "The reference is the top of the path. Another route could be easier.", "The ideal field comes from the path's steepest slope of the energy against the polarisation, with the whole crystal turning over at once. Real crystals switch at far lower fields, by moving the walls between domains, if they don't break down first.", "Of two possible references that were found, DFT was given only the one that a learned potential, PET-OMat, chose after relaxing each itself. No value here is the potential's.", "The remaining notes are on the crystal's structure and ground state.", "A real form can lie above another if it is made at high pressure or temperature. DFT can also misrank two forms, as r²SCAN puts rutile above anatase, and hcp Co above bcc.", "In a wide-gap oxide of Ti, V, Nb, Ta, Mo or W, the gap in r²SCAN is typically 0 to 15% below the measured edge of absorption, by our tests."], "structure": {"cell": {"a": 5.084, "c": 13.745}, "sites": [["Zn", "6a", 0, 0, 0], ["Ti", "6a", 0, 0, 0.2206], ["O", "18b", 0.0431, 0.3434, 0.2833]], "relaxed_in": "r²SCAN", "starting_structure": "a calculated one from the Materials Project"}, "values": {"spontaneous_polarisation_μC_per_cm2": 95.1, "switching_barrier_upper_bound_meV_per_atom": 32.0, "polar_well_depth_upper_bound_meV_per_atom": 32.0, "ideal_switching_field_upper_bound_MV_per_cm": 8.2, "its_components_along_the_axes_μC_per_cm2": {"c": 95.1}, "quanta_between_branches_μC_per_cm2": {"c": 215}, "shifts_along_the_polarisation_Å": {"Zn": 0.69, "Ti": 0.28, "O": 0.0}, "reference_band_gap_eV": 2.77, "reference_energy_above_the_crystal_meV_per_atom": 32.0, "reference_structure": {"space_group": "R-3c", "cell": {"a": 5.123, "c": 13.504}, "sites": [["Zn", "6a", 0, 0, 0.25], ["Ti", "6b", 0, 0, 0], ["O", "18e", 0.376, 0, 0.25]]}}, "ground_state": {"method": "r²SCAN", "program": "dft", "energy_above_hull_meV_per_atom": 35, "magnetic_order": "none"}, "notes_on_the_results": {"notes": ["The path has a gap at every point that was calculated.", "The remaining notes are on the crystal's structure and ground state.", "Another structure of this formula, one from the Materials Project in space group R-3, lies 26 meV per atom below the crystal."]}, "run_times": {"this_property": ["The learned potential PET-OMat, screening of polarisation-switching paths (10 atoms, 2 paths): 13 s on 4 vCPUs (AMD EPYC).", "r²SCAN relaxation (10 atoms, 108 k-points, 6 steps): 12 s on 4 vCPUs (AMD EPYC).", "r²SCAN single point (10 atoms, 432 k-points): 4 s on 4 vCPUs (AMD EPYC).", "r²SCAN single point with band energies, 4 runs (10 atoms, 108 k-points): from 3 s (bands at 16 k-points) to 5 s (bands at 66 k-points) on 4 vCPUs (AMD EPYC), summing to 14 s.", "r²SCAN single point with Berry-phase polarisation, 6 runs (10 atoms, 5×5×5 k-mesh): 7 to 12 s each on 4 vCPUs (AMD EPYC), summing to 54 s.", "Together these used 6.5 vCPU-minutes."]}}